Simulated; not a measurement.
{"formula": "ZrB2", "space_group": "P6/mmm", "property": "the elastic constants, and the bulk, shear and Young's moduli", "method": {"name": "small strains, starting from the crystal as relaxed in r²SCAN", "program": "VASP 6.6.1", "run_in": "r²SCAN", "as_run": ["VASP strained the relaxed crystal, in r²SCAN."], "in_general": "The cell is strained slightly along each independent direction, its atoms are relaxed, and the elastic constants are read from the stresses, in the ground state's own method and magnetic order. The moduli are Hill's means for a dense polycrystal at 0 K. They say how a perfect crystal gives at first, and nothing of when it yields or breaks. Our DFT code, VASP or ABINIT gives the forces and stresses, and our own scripts fit the constants to them. Outside our DFT code they also relax the atoms, and they correct VASP's stress for its cutoff."}, "notes": ["VASP strained the relaxed crystal, in r²SCAN."], "values": {"bulk_modulus_in_GPa": 243, "shear_modulus_in_GPa": 237, "Young's_modulus_in_GPa": 537}, "structure": {"cell": {"a": 3.167, "c": 3.552}, "sites": [["Zr", "1a", 0, 0, 0], ["B", "2d", "1/3", "2/3", 0.5]], "relaxed_in": "r²SCAN", "starting_structure": "a measured one from the Crystallography Open Database"}, "notes_on_the_results": {"notes": ["Elastic constants in GPa (atoms relaxed under strains of about 2%, x along a and y in the plane of a and b): C₁₁ = 576, C₁₂ = 55.4, C₁₃ = 122, C₃₃ = 441, C₄₄ = 256.", "A polycrystal, by Hill's mean: bulk modulus 243 GPa, shear modulus 237 GPa, Young's modulus 537 GPa, Poisson's ratio 0.13."]}, "run_times": {"this_calculation": ["The learned potential PET-OMat, finite-difference Hessian to precondition DFT's relaxation, 4 runs (3 atoms): 1 to 10 s each on 4 vCPUs (AMD EPYC), summing to 22 s.", "VASP, r²SCAN relaxation in a fixed cell for the elastic constants, 4 runs (3 atoms, 11,109 k-points): from 43 s (1 step) to 13 min (3 steps) on 16 vCPUs (AMD EPYC), summing to 21 min.", "Together these used 5.7 vCPU-hours."]}}